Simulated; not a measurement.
{"material": "amorphous Ni₅₀W₃₀B₂₀", "nominal_atomic_percent": {"B": 20.0, "Ni": 50.0, "W": 30.0}, "how_its_cells_were_made": "The learned potential PET-MAD-S 1.6 cooled 6 melts of about 100 atoms (starting temperature 4000 to 4500 K) at 110 to 120 K/ps, with its pressure corrected to DFT's, to 45% of their starting temperature, and then to 300 K in a few ps. VASP, in r²SCAN at one k-point, without spin, then relaxed each glass's atoms and volume at 0 K. So fast a quench leaves more disorder than a real glass has, and the composition may really crystallise or unmix.", "cell": "Number 5 of 6. One cell's values scatter about the glass's.", "atoms_in_the_cell": {"B": 20, "Ni": 50, "W": 30}, "structure": {"method": "A learned potential's quench, relaxed in r²SCAN by VASP.", "cubic_cell_side_angstrom": 10.387, "positions_angstrom": {"B": [[8.41, 5.9, 0.88], [9.96, 7.58, 7.88], [4.07, 7.97, 0.83], [8.28, 1.43, 10.18], [2.48, 4.4, 8.37], [1.18, 0.51, 9.38], [0.65, 10.3, 5.52], [7.42, 3.82, 6.32], [9.64, 6.05, 5.07], [2.83, 5.48, 3.57], [1.24, 8.3, 2.92], [8.5, 9.97, 10.21], [6.18, 2.52, 3.13], [6.39, 8.96, 8.22], [0.72, 3.01, 0.7], [5.59, 1.59, 1.65], [3.3, 8.04, 5.48], [2.04, 1.02, 2.57], [9.34, 1.13, 3.09], [5.9, 6.8, 3.27]], "Ni": [[1.59, 9.72, 1.53], [6.66, 7.35, 6.45], [6.9, 9.64, 6.44], [0.36, 10.11, 3.45], [5.97, 8.53, 2.11], [2.04, 7.66, 0.78], [9.9, 2.95, 2.43], [3.35, 9.99, 6.6], [2.33, 1.48, 0.55], [2.24, 3.8, 10.13], [1.32, 6.33, 2.65], [6.61, 2.52, 10.38], [9.74, 1.64, 6.43], [1.36, 0.75, 7.33], [7.3, 8.41, 4.27], [3.85, 7.02, 9.43], [7.19, 0.51, 8.71], [5.06, 0.16, 7.95], [6.39, 6.96, 8.82], [9.94, 7.38, 1.37], [4.4, 4.65, 9.23], [3.88, 3.85, 6.97], [6.4, 0.38, 3.36], [7.73, 8.05, 0.33], [0.61, 2.39, 9.12], [1.58, 7.34, 4.8], [3.14, 1.8, 5.85], [0.34, 6.15, 6.68], [1.03, 4.93, 4.64], [9.24, 6.45, 9.59], [7.81, 1.8, 1.91], [5.39, 8.91, 9.94], [0.07, 4.6, 8.55], [4.72, 1.05, 10.12], [3.12, 3.92, 4.79], [0.5, 5.18, 0.69], [9.77, 7.78, 3.74], [7.25, 1.57, 6.4], [5.22, 0.69, 5.46], [7.76, 6.92, 2.49], [9.56, 0.6, 8.8], [8.95, 7.67, 6.0], [9.75, 9.64, 6.97], [9.46, 4.1, 5.81], [8.28, 8.54, 8.47], [6.72, 0.06, 0.78], [5.95, 5.08, 7.19], [5.08, 8.79, 4.85], [6.98, 4.8, 9.59], [4.32, 3.13, 0.89]], "W": [[8.47, 2.89, 8.14], [1.32, 3.42, 6.69], [9.0, 3.64, 0.16], [5.54, 3.16, 5.25], [8.57, 9.46, 2.19], [0.18, 8.84, 9.76], [1.46, 6.51, 9.08], [2.01, 3.57, 2.46], [8.14, 2.61, 4.35], [8.29, 5.68, 7.48], [10.16, 0.92, 0.95], [5.76, 2.69, 8.13], [2.9, 9.53, 9.47], [7.25, 4.3, 2.06], [2.79, 6.06, 6.86], [3.15, 2.02, 8.48], [4.75, 6.16, 5.16], [7.35, 5.57, 4.74], [4.88, 4.64, 2.98], [0.97, 2.06, 4.44], [5.75, 6.34, 0.85], [2.65, 9.92, 4.24], [8.71, 10.32, 4.85], [4.51, 8.0, 7.39], [3.99, 1.88, 3.35], [1.52, 8.51, 7.06], [9.52, 5.22, 3.04], [3.66, 7.57, 3.04], [4.08, 10.11, 1.73], [3.26, 5.54, 1.11]]}}, "density": {"method": "The volume that VASP's r²SCAN gave after the learned potential's quench.", "known_error": "Against 31 measured amorphous metals it was 3% high on average, and its root-mean-square error in a change was 9%.", "g_per_cm3": 12.8}, "resistivity": {"method": "Calculated by the Kubo–Greenwood formula, in r²SCAN without spin, by our plane-wave PAW DFT code, at 500 eV on a shifted 3×3×3 mesh. The formula's delta function is broadened to a half-width of 0.1 eV at 1/e of its height. The conductivity is averaged over the axes. The structure is VASP's relaxed one, with no thermal motion, so the temperature enters only by the Fermi function. Spin–orbit coupling, localisation beyond the cell, and a real sample's impurities, voids and surfaces are left out.", "known_error": "It narrowly missed our bar on 93 measured amorphous metals with under 40% of Mn, Fe and Co. It was about 10% low on average, and the root-mean-square error of the logarithm was 26% (32% among films), against 53% for one constant. By a split made afterwards, the 71 that are based on transition metals give 21% against 28%, with 83% of clearly different pairs in the right order, where our bar is 85%. All ten that measure over 300 µΩ cm came out at 0.4 to 0.7 of that. Only one of the 93 held nitrogen, and none was a boride or phosphide of an early transition metal.", "at_300_k_microohm_cm": 156.0, "at_other_broadenings_microohm_cm": {"0.05 eV": 164.0, "0.2 eV": 157.0, "0.4 eV": 151.0}, "notes_on_the_results": {"cautions": ["Among the checked alloys that were calculated at 100 to 200 µΩ cm, one constant did as well as this method (22%), so a small difference from another such alloy may not be real."]}}, "density_of_states": {"method": "Our sums over the same levels, in r²SCAN without spin, by our plane-wave PAW DFT code, each broadened by exp(−x²/s²) with s = 0.15 eV, and counting both spins.", "known_error": "It wasn't checked against measurements. A measured Sommerfeld coefficient is larger than the bare one, by the electrons' coupling to vibrations and spins.", "at_the_fermi_level_per_ev_and_atom": 0.69}, "run_times": ["r²SCAN ground state and Kubo–Greenwood sums in our DFT code (100 atoms): 184 s on 16 vCPUs (AMD EPYC)."]}